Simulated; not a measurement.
{"formula": "MnFeSi2", "space_group": "P2_1", "property": "relaxed structure and formation energy", "method": {"name": "r²SCAN", "program": "dft", "known_error": "On magnetic metals in our tests, it missed measured formation enthalpies by 0.08 eV per atom and volumes by 2% on average. Its competing phases and elements may have used one too. Put on one zero, their energies agreed within 0.13 meV per atom in nine of ten, but about one magnetic run in fifty ended in another state."}, "notes": ["A learned potential took the relaxation's first steps, and DFT finished it. No distortion of lower symmetry was looked for, except any that an order of spins or orbitals brings, so the crystal may be unstable against one.", "The hull is built from a list of measured and predicted phases of these elements, in the same method. Most of those were relaxed by a learned potential and then loosely by DFT, which in a few left the potential's cell as it was.", "In our tests the cohesive energies of 22 transition metals missed by 0.4 eV per atom on average, and a compound carries its elements' errors in proportion.", "The states at the Fermi level are averaged over about 0.1 eV.", "A label such as Si1 counts that element's sites, in the structure's order.", "The formation energy is relative to antiferromagnetic δ-Mn (lower in r²SCAN than its usual form), ferromagnetic bcc Fe and diamond Si.", "Our list of phases has no other structure of this formula, so none was compared.", "The relaxed crystal is itself among the listed phases, one from the Materials Project.", "r²SCAN puts the magnetic metals Cr, Fe and Co too low in energy beside many of their compounds, so one that has been made can seem unstable, most of all where that element is among its competing phases. In our tests, the formation energies of CoSb, Co₂P, Zr₂Co, HfCo₂, FeGe, FeSi and Cr₃Si lay about 0.1 to 0.2 eV per atom above measured ones, but those of Pt's alloys with Cr or Fe (CrPt₃, FePt, FePt₃ and Fe₃Pt) lay about as far below.", "r²SCAN can give a metal moments that are too large, or that the real one lacks, and can choose the wrong order."], "values": {"formation_energy_eV_per_atom": -0.295, "energy_above_hull_meV_per_atom": 37, "cohesive_energy_eV_per_atom": 4.6, "band_gap_eV": 0.0, "states_at_fermi_level_per_eV_per_atom": 0.5, "unenhanced_sommerfeld_coefficient_mJ_per_K2_per_mol_of_atoms": 1.18, "density_g_per_cm3": 6.11, "volume_Å3_per_atom": 11.35, "magnetic_order": "ferromagnetic", "kind_of_order_is_decided_in_this_method": true, "net_moment_μB_per_formula_unit": 3.14, "dimensions_of_bonding": 3, "is_polar": true, "nearest_neighbours_Å": {"Fe–Si": 2.26, "Mn–Si": 2.3}, "neighbours": {"Mn": "7 Si at 2.30 to 2.51 Å, 2 Mn at 2.74 Å and 4 Fe (1 at 2.75 and 3 at 2.76 Å)", "Fe": "7 Si at 2.26 to 2.49 Å, 4 Mn (1 at 2.75 and 3 at 2.76 Å) and 2 Fe at 2.78 Å", "Si1": "3 Mn (1 at 2.30, 1 at 2.37 and 1 at 2.50 Å), 4 Fe (1 at 2.36, 1 at 2.37 and 2 at 2.49 Å) and 6 Si at 2.74 to 2.80 Å", "Si2": "3 Fe (1 at 2.26, 1 at 2.39 and 1 at 2.49 Å), 4 Mn at 2.36 to 2.51 Å and 6 Si at 2.74 to 2.80 Å"}, "lowest_mixture_of_other_formulas": [{"formula": "FeSi2", "space_group": "Cmce", "share_of_atoms": 0.429, "formation_energy_eV_per_atom": -0.284, "structure_is_from": "the Materials Project"}, {"formula": "Mn3Fe2Si3", "space_group": "P6_3/mcm", "share_of_atoms": 0.429, "formation_energy_eV_per_atom": -0.366, "structure_is_from": "OQMD"}, {"formula": "Mn5Si3", "space_group": "P6_3/mcm", "share_of_atoms": 0.143, "formation_energy_eV_per_atom": -0.378, "structure_is_from": "the Materials Project"}], "energy_above_that_mixture_meV_per_atom": 37}, "structure": {"cell": {"a": 4.485, "b": 4.501, "c": 4.499, "beta": 90.56}, "sites": [["Mn", "2a", 0.1371, 0, 0.1098], ["Fe", "2a", 0.3591, 0.7223, 0.6131], ["Si", "2a", 0.1586, 0.2074, 0.5942], ["Si", "2a", 0.3466, 0.5142, 0.1008]], "relaxed_in": "r²SCAN", "before_relaxation": {"source": "a calculated one from the Materials Project", "space_group": "P2_1", "cell": {"a": 4.462, "b": 4.443, "c": 4.482, "beta": 90.38}, "sites": [["Mn", "2a", 0.1307, 0, 0.1066], ["Fe", "2a", 0.3603, 0.7241, 0.6147], ["Si", "2a", 0.163, 0.2058, 0.59], ["Si", "2a", 0.351, 0.5206, 0.0984]]}}, "run_times": {"relaxation_and_ground_state": ["r²SCAN single point, 14 runs: from 10 s (8 atoms, 360 k-points, light settings) to 85 s (8 atoms, 972 k-points, spin-polarised) on 4 vCPUs, summing to 7.6 min.", "r²SCAN single point, 8 runs (spin-polarised): from 8 s (8 atoms, 320 k-points, light settings) to 25 s (16 atoms, 180 k-points, light settings) on 16 vCPUs, summing to 2.0 min.", "r²SCAN single point (16 atoms, 192 k-points, spin-polarised, light settings): 3 s on one H100 GPU.", "r²SCAN relaxation (8 atoms, 432 k-points, spin-polarised, 6 steps): 28 s on 16 vCPUs (AMD EPYC).", "r²SCAN relaxation (16 atoms, 216 k-points, spin-polarised, 6 steps): 41 s on 4 vCPUs (AMD EPYC 9R45).", "r²SCAN single point, 2 runs (8 atoms, 360 k-points, spin-polarised, light settings): 28 to 32 s each on 16 vCPUs (AMD EPYC).", "r²SCAN single point, 4 runs (16 atoms, 180 k-points, spin-polarised, light settings): 3.7 to 7.3 min each on 4 vCPUs, summing to 25 min.", "r²SCAN relaxation (8 atoms, 392 k-points, spin-polarised, 7 steps): 3.6 min on 16 vCPUs (AMD EPYC).", "r²SCAN single point with band energies (8 atoms, 972 k-points, bands at 638 k-points, spin-polarised): 26 s on 16 vCPUs (AMD EPYC).", "Together these used 4.2 vCPU-hours and 3 s of an H100."]}}